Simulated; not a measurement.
{"formula": "NiC2O4", "space_group": "P2_1/c", "property": "surface energy and band edges", "of": {"face": "(0 0 1)", "termination": "O, with O at 0.25 Å and C at 0.47 Å beneath it as cut"}, "method": {"name": "r²SCAN+U (U = 2.4 eV on Ni) on a slab, with HSE06 for the band edges that are marked so", "program": "dft", "known_error": "Magnets with a gap are untested, and on ten faces of other crystals ionisation energies were on average 0.8 eV too low in r²SCAN and 0.4 eV off in HSE06, and up to 1.7 and 1.1 too low. No slab in those tests had a U."}, "notes": ["The slab was started in the crystal's magnetic order, and no other was tried at the face.", "The band edges are the crystal's own, and leave out the face's states in the gap.", "The moments are sizes, for each element's outermost atoms, however deep those lie. Each is within a sphere whose radius is about 0.4 of its atom's shortest bond, so a change in that bond at the face changes the value by that alone.", "The cut breaks 7.6 Ni–O (2.21 Å) bonds per nm², for the two new faces together.", "With a U, the d or f electrons at a face may have several states, and no other was sought.", "The slab is bare and stoichiometric. A learned potential (PET-OMat) chose its cut and starting positions, from which r²SCAN+U relaxed it, with its middle held. A reconstruction may have been missed.", "The remaining notes are on the crystal's structure and ground state.", "In our tests on oxides of divalent Mn or Ni, the gap in r²SCAN with a U was mostly too narrow, by up to 1.8 eV.", "r²SCAN+U can choose the wrong magnetic order, or give one to a crystal that really has none."], "values": {"surface_energy_J_per_m2": 0.36, "ionisation_energy_eV": 8.04, "electron_affinity_eV": 4.22, "ionisation_energy_hse06_eV": 8.85, "electron_affinity_hse06_eV": 3.8, "gap_at_face_eV": 3.48, "filled_surface_states_above_valence_top_eV": 0.23, "empty_surface_states_below_conduction_bottom_eV": 0.1, "tensile_surface_stress_averaged_over_directions_N_per_m": 0.8, "outer_atoms_move_out_from_slab_middle_A": {"O": -0.01}, "moment_within_spheres_of_topmost_atoms_μB": {"Ni": 1.69}, "their_moment_within_spheres_in_the_crystal_μB": {"Ni": 1.7}}, "structure": {"cell": {"a": 5.306, "b": 4.984, "c": 6.007, "beta": 119.98}, "sites": [["Ni", "2a", 0, 0, 0], ["C", "4e", 0.4547, 0.122, 0.91], ["O", "4e", 0.197, 0.2074, 0.8194], ["O", "4e", 0.3572, 0.7195, 0.6331]], "relaxed_in": "r²SCAN+U (U = 2.4 eV on Ni)", "starting_structure": "a calculated one from the Materials Project", "slab": {"atoms": 84, "thickness_A": 15.6, "surface_cell": {"a": 4.98, "b": 10.61, "gamma": 90.0}}}, "ground_state": {"method": "r²SCAN+U", "program": "dft", "energy_above_hull_meV_per_atom": 88, "magnetic_order": "antiferromagnetic"}, "run_times": {"this_property": ["The learned potential PET-OMat, first guess at the structure, which DFT may not use (28 atoms): 18 s on 4 vCPUs (AMD EPYC).", "The learned potential PET-OMat, screening and relaxations of candidate slabs, 4 runs: from 2.1 min (at most 96 atoms, 1 face) to 16 min (at most 200 atoms, 8 faces) on 16 vCPUs, summing to 26 min.", "r²SCAN+U relaxation in a fixed cell (56 atoms, 8 k-points, spin-polarised, cell with vacuum, 5 steps): 2.4 min on 16 vCPUs (Intel Xeon).", "r²SCAN+U single point, 3 runs (spin-polarised): from 18 s (28 atoms, 50 k-points) to 1.9 min (56 atoms, 10 k-points, cell with vacuum) on 16 vCPUs (Intel Xeon), summing to 2.5 min.", "r²SCAN+U single point (28 atoms, 60 k-points, spin-polarised): 41 s on 4 vCPUs (Intel Xeon Platinum 8175M).", "r²SCAN+U relaxation in a fixed cell, 5 runs (spin-polarised, cell with vacuum): from 64 s (84 atoms, 6 k-points, 5 steps) to 2.3 min (140 atoms, 6 k-points, 4 steps) on 16 vCPUs (AMD EPYC), summing to 8.1 min.", "r²SCAN+U single point, 8 runs (spin-polarised, cell with vacuum): from 25 s (56 atoms, 6 k-points) to 2.4 min (140 atoms, 12 k-points) on 16 vCPUs (AMD EPYC), summing to 8.7 min.", "r²SCAN+U single point with band energies, 4 runs (spin-polarised): from 8 s (28 atoms, 32 k-points, bands at 1 k-point) to 5.2 min (140 atoms, 12 k-points, bands at 17 k-points, cell with vacuum) on 16 vCPUs (AMD EPYC), summing to 11 min.", "r²SCAN+U single point with band energies (28 atoms, 18 k-points, bands at 1 k-point, spin-polarised): 16 s on 4 vCPUs (AMD EPYC).", "HSE06 single point with band energies (28 atoms, 18 k-points, bands at 2 k-points, spin-polarised): 98 s on 16 vCPUs (Intel Xeon).", "HSE06 single point, 3 runs (spin-polarised, cell with vacuum): from 3.2 min (56 atoms, 6 k-points) to 3.4 min (84 atoms, 4 k-points) on 16 vCPUs (AMD EPYC), summing to 10 min.", "Together these used 19 vCPU-hours.", "These runs were for 3 cuts of its faces together."]}}